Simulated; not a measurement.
{"formula": "Rb2TaCl6", "space_group": "I4/mmm", "property": "band gap", "method": {"name": "HSE06, without phonons or spin–orbit coupling", "program": "dft", "known_error": "In our one test on a magnet of a 4d or 5d metal HSE06's gap was about 2 eV wider than the measured one, and in 44 magnetic insulators of 3d metals it missed by 0.7 eV on average."}, "notes": ["Whether the gap is direct is judged in the zone of the magnetic cell, which is twice as large as the crystal's primitive cell and folds its bands.", "Spin–orbit coupling, which is left out, may change this gap.", "An atomic sphere holds only a third to three quarters of a 4d or 5d ion's spin.", "The remaining notes are on the crystal's structure and ground state.", "The magnetic orders were compared without spin–orbit coupling, which is strong on Ta, and can change which is lowest.", "r²SCAN+rVV10 can choose the wrong magnetic order, or give one to a crystal that really has none."], "structure": {"cell": {"a": 7.221, "c": 9.463}, "sites": [["Rb", "4d", 0, 0.5, 0.25], ["Ta", "2a", 0, 0, 0], ["Cl", "4e", 0, 0, 0.2505], ["Cl", "8h", 0.2383, 0.2383, 0]], "relaxed_in": "r²SCAN+rVV10", "starting_structure": "a guess, made by putting other elements into another crystal's structure, and relaxing or resizing it with learned potentials"}, "values": {"band_gap_eV": 1.37, "gap_type": "direct", "least_direct_gap_eV": 1.37, "band_gap_with_spin_orbit_eV": null, "sizes_of_the_largest_moments_within_atomic_spheres_μB": {"Ta": 0.54}}, "ground_state": {"method": "r²SCAN+rVV10", "program": "dft", "energy_above_hull_meV_per_atom": 0, "band_gap_eV": 0.39, "band_gap_with_spin_orbit_eV": 0.36, "magnetic_order": "antiferromagnetic"}, "notes_on_the_results": {"notes": ["HSE06 with spin–orbit coupling isn't set up here for magnets. The change that the coupling makes in r²SCAN+rVV10 would leave a gap of 1.34 eV, but what it does to this partly filled shell there needn't hold in HSE06."]}, "run_times": {"this_property": ["HSE06 single point with band energies (18 atoms, 16 k-points, bands at 4 k-points, spin-polarised): 49 s on 16 vCPUs (Intel Xeon)."]}}